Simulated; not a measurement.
{"material": "Al₀.₃₁₂₅Ga₀.₆₈₇₅N/AlN on Al₀.₃₁₂₅Ga₀.₆₈₇₅N(0001)", "family": "junctions of wurtzite nitrides and oxides", "design": {"substrate": "Al0.3125Ga0.6875N", "face": "0001", "first": "Al0.3125Ga0.6875N", "second": "AlN"}, "junction": "Al₀.₃₁₂₅Ga₀.₆₈₇₅N/AlN on Al₀.₃₁₂₅Ga₀.₆₈₇₅N(0001)", "substrate": "Al0.3125Ga0.6875N", "face": "0001", "method": "VASP. Each layer is strained to the substrate's lattice and relaxed in r²SCAN+rVV10. Its band edges are HSE06's, plus the shift that spin–orbit coupling gives the valence edge in r²SCAN. A superlattice of the two, relaxed in r²SCAN, lines them up. An alloy's conduction edge is the centre of its lowest unfolded valley.", "check_against_measurements": {"summary": "Against ten measured wurtzite junctions, all with GaN or ZnO as one side, changes in the barrier for holes were worse than predicting none. That comes from ScAlN on GaN, which missed a second-hand value (Jin et al., 2020, as quoted by Lonergan et al., 2026) by 0.79 eV. Our DFT code gives the same barrier within 0.01, and the cause is unchecked. Scandium was left out of these rules after that was seen. The other nine missed by 0.07 on average, where their measured barriers average only 0.11 and none is over 0.25, so they miss the bar too. Of four barriers for electrons, two came out at about half the measured value, and one at over twice it. Larger barriers are unchecked, and the gaps weren't scored.", "properties": {"barrier for electrons": {"bar": "missed, with only four measured junctions against the six needed, which were 0.18 eV off on barriers that average 0.33", "least_change_taken_as_resolved": "0.35 eV"}, "barrier for holes": {"bar": "missed, with an error in a change of 0.25 eV, or 0.09 without one junction with scandium, where predicting no change has 0.17 and the bar is half of that", "least_change_taken_as_resolved": "0.35 eV"}}, "failed": {"barrier for holes, counting one junction with scandium, which was then left out of the family": "an error in a change of 0.25 eV, against a bar of 0.09 and 0.17 for predicting no change"}}, "limits": "The atoms are at rest and the interfaces abrupt. Each layer is taken as coherent and uniform, whether or not it could be grown so. This method's gaps are mostly too small, by up to about 0.3 eV in cubic III–V compounds, 0.5 in cubic II–VI ones and 0.9 in ZnO, so it can close a narrow gap that is really open. On this polar face the layers' polarisation gives them fields. The barriers are the steps at the interfaces, without those. An alloy's small cell can split its top valence bands without any strain, which lifts its valence edge. The small cell also mixes the valleys, so the conduction edge can lie 0.3 eV above the cell's lowest level, and is then uncertain by about 0.1. The line-up is the mean over two cuts of the alloy's cell, of which the first is shown.", "definition": "A barrier is the step in energy that a carrier meets in passing from the first layer into the second, as the mean of the superlattice's two interfaces. For electrons it is the second layer's conduction edge less the first's, and for holes the first layer's valence edge less the second's.", "barriers_eV": {"HSE06": {"electrons": 1.022, "holes": 0.35}, "HSE06 with spin–orbit coupling": {"electrons": 1.022, "holes": 0.352}}, "alignment_as_calculated": "of type I, with both carriers in the first layer", "fields_along_0001_in_the_superlattices_layers_MV_per_cm": [-4.4, 4.8], "first_layer": {"material": "Al0.3125Ga0.6875N", "cell": "one special quasirandom structure of 32 atoms", "unstrained_a_by_Vegards_law_A": 3.157, "mean_strain_in_plane_percent": 0.0, "strain_along_growth_axis_percent": 0.15, "mean_tensile_stress_in_plane_GPa": 0.3, "mean_bond_lengths_A": {"Al–N": 1.896, "Ga–N": 1.945}, "band_gap_eV": {"HSE06": 3.88, "HSE06 with spin–orbit coupling": 3.878}, "HSE06_valleys_above_conduction_edge_eV": {"Γ": [0.0], "U": [1.74, 1.74, 1.74], "K": [2.39], "M": [2.61, 2.62, 2.63]}, "r2SCAN_splitting_of_top_two_valence_bands_by_strain_and_the_cells_low_symmetry_eV": 0.012, "structure_before_relaxing": {"cell_A": [[6.314, 0.0, 0.0], [-3.157, 5.468, 0.0], [0.0, 0.0, 10.23]], "symbols": ["Al", "N", "Ga", "N", "Al", "N", "Ga", "N", "Al", "N", "Ga", "N", "Ga", "N", "Ga", "N", "Ga", "N", "Al", "N", "Ga", "N", "Ga", "N", "Al", "N", "Ga", "N", "Ga", "N", "Ga", "N"], "positions_A": [[0.0, 1.823, 1.279], [0.0, 1.823, 3.197], [1.578, 0.911, 3.836], [1.578, 0.911, 0.639], [0.0, 1.823, 6.394], [0.0, 1.823, 8.312], [1.578, 0.911, 8.951], [1.578, 0.911, 5.754], [-1.578, 4.557, 1.279], [-1.578, 4.557, 3.197], [0.0, 3.645, 3.836], [0.0, 3.645, 0.639], [-1.578, 4.557, 6.394], [-1.578, 4.557, 8.312], [0.0, 3.645, 8.951], [0.0, 3.645, 5.754], [3.157, 1.823, 1.279], [3.157, 1.823, 3.197], [4.736, 0.911, 3.836], [4.736, 0.911, 0.639], [3.157, 1.823, 6.394], [3.157, 1.823, 8.312], [4.736, 0.911, 8.951], [4.736, 0.911, 5.754], [1.578, 4.557, 1.279], [1.578, 4.557, 3.197], [3.157, 3.645, 3.836], [3.157, 3.645, 0.639], [1.578, 4.557, 6.394], [1.578, 4.557, 8.312], [3.157, 3.645, 8.951], [3.157, 3.645, 5.754]]}, "structure_after_relaxing": {"cell_A": [[6.314, 0.0, 0.0], [-3.157, 5.468, 0.0], [0.0, 0.0, 10.245]], "symbols": ["Al", "N", "Ga", "N", "Al", "N", "Ga", "N", "Al", "N", "Ga", "N", "Ga", "N", "Ga", "N", "Ga", "N", "Al", "N", "Ga", "N", "Ga", "N", "Al", "N", "Ga", "N", "Ga", "N", "Ga", "N"], "positions_A": [[-0.003, 1.822, 1.282], [-0.036, 1.802, 3.172], [1.569, 0.911, 3.827], [1.541, 0.895, 0.683], [-0.005, 1.821, 6.38], [-0.003, 1.825, 8.276], [1.569, 0.916, 8.969], [1.543, 0.93, 5.781], [-1.577, 4.557, 1.269], [-1.576, 4.559, 3.156], [0.0, 3.643, 3.816], [0.002, 3.641, 0.705], [-1.574, 4.556, 6.397], [-1.576, 4.555, 8.345], [0.002, 3.636, 8.981], [0.001, 3.606, 5.771], [3.159, 1.819, 1.283], [3.19, 1.8, 3.233], [4.744, 0.909, 3.822], [4.774, 0.892, 0.678], [3.165, 1.818, 6.385], [3.159, 1.822, 8.341], [4.745, 0.914, 8.971], [4.774, 0.93, 5.723], [1.576, 4.56, 1.28], [1.575, 4.599, 3.177], [3.156, 3.652, 3.816], [3.154, 3.684, 0.693], [1.576, 4.563, 6.387], [1.576, 4.557, 8.335], [3.155, 3.647, 8.981], [3.158, 3.648, 5.76]]}}, "second_layer": {"material": "AlN", "cell": "four atoms", "unstrained_a_by_Vegards_law_A": 3.102, "mean_strain_in_plane_percent": 1.77, "strain_along_growth_axis_percent": -1.05, "mean_tensile_stress_in_plane_GPa": 8.2, "mean_bond_lengths_A": {"Al–N": 1.905}, "band_gap_eV": {"HSE06": 5.252, "HSE06 with spin–orbit coupling": 5.252}, "HSE06_valleys_above_conduction_edge_eV": {"Γ": [-0.0], "U": [0.93, 0.93, 0.93], "K": [1.09], "M": [1.55, 1.55, 1.55]}, "r2SCAN_splitting_of_top_two_valence_bands_eV": 0.442, "structure_before_relaxing": {"cell_A": [[3.157, 0.0, 0.0], [-1.578, 2.734, 0.0], [0.0, 0.0, 4.918]], "symbols": ["Al", "N", "Al", "N"], "positions_A": [[0.0, 1.823, 1.229], [0.0, 1.823, 3.074], [1.578, 0.911, 3.688], [1.578, 0.911, 0.615]]}, "structure_after_relaxing": {"cell_A": [[3.157, 0.0, 0.0], [-1.578, 2.734, 0.0], [0.0, 0.0, 4.918]], "symbols": ["Al", "N", "Al", "N"], "positions_A": [[0.0, 1.823, 1.201], [-0.0, 1.823, 3.102], [1.578, 0.911, 3.66], [1.578, 0.911, 0.643]]}}, "superlattice_before_relaxing": {"cell_A": [[6.314, 0.0, 0.0], [-3.157, 5.468, 0.0], [0.0, 0.0, 30.122]], "symbols": ["Al", "N", "Ga", "N", "Al", "N", "Ga", "N", "Al", "N", "Ga", "N", "Ga", "N", "Ga", "N", "Ga", "N", "Al", "N", "Ga", "N", "Ga", "N", "Al", "N", "Ga", "N", "Ga", "N", "Ga", "N", "Al", "N", "Ga", "N", "Al", "N", "Ga", "N", "Ga", "N", "Al", "N", "Al", "N", "Ga", "N", "Al", "N", "Al", "N", "Al", "N", "Al", "N", "Al", "N", "Al", "N", "Al", "N", "Al", "N", "Al", "N", "Al", "N", "Al", "N", "Al", "N", "Al", "N", "Al", "N", "Al", "N", "Al", "N", "Al", "N", "Al", "N", "Al", "N", "Al", "N", "Al", "N", "Al", "N", "Al", "N", "Al", "N"], "positions_A": [[-0.003, 1.822, 1.282], [-0.036, 1.802, 3.172], [1.569, 0.911, 3.827], [1.541, 0.895, 0.683], [-0.005, 1.821, 6.38], [-0.003, 1.825, 8.276], [1.569, 0.916, 8.969], [1.543, 0.93, 5.781], [-1.577, 4.557, 1.269], [-1.576, 4.559, 3.156], [0.0, 3.643, 3.816], [0.002, 3.641, 0.705], [-1.574, 4.556, 6.397], [-1.576, 4.555, 8.345], [0.002, 3.636, 8.981], [0.001, 3.606, 5.771], [3.159, 1.819, 1.283], [3.19, 1.8, 3.233], [4.744, 0.909, 3.822], [4.774, 0.892, 0.678], [3.165, 1.818, 6.385], [3.159, 1.822, 8.341], [4.745, 0.914, 8.971], [4.774, 0.93, 5.723], [1.576, 4.56, 1.28], [1.575, 4.599, 3.177], [3.156, 3.652, 3.816], [3.154, 3.684, 0.693], [1.576, 4.563, 6.387], [1.576, 4.557, 8.335], [3.155, 3.647, 8.981], [3.158, 3.648, 5.76], [-0.003, 1.822, 11.527], [-0.036, 1.802, 13.416], [1.569, 0.911, 14.072], [1.541, 0.895, 10.928], [-1.577, 4.557, 11.514], [-1.576, 4.559, 13.401], [0.0, 3.643, 14.061], [0.002, 3.641, 10.95], [3.159, 1.819, 11.528], [3.19, 1.8, 13.478], [4.744, 0.909, 14.067], [4.774, 0.892, 10.923], [1.576, 4.56, 11.525], [1.575, 4.599, 13.422], [3.156, 3.652, 14.061], [3.154, 3.684, 10.938], [-0.0, 1.823, 16.568], [-0.0, 1.823, 18.47], [1.578, 0.911, 19.027], [1.578, 0.911, 16.011], [-0.0, 1.823, 21.486], [-0.0, 1.823, 23.388], [1.578, 0.911, 23.945], [1.578, 0.911, 20.929], [-0.0, 1.823, 26.404], [-0.0, 1.823, 28.306], [1.578, 0.911, 28.863], [1.578, 0.911, 25.847], [-1.578, 4.557, 16.568], [-1.578, 4.557, 18.47], [-0.0, 3.645, 19.027], [-0.0, 3.645, 16.011], [-1.578, 4.557, 21.486], [-1.578, 4.557, 23.388], [-0.0, 3.645, 23.945], [-0.0, 3.645, 20.929], [-1.578, 4.557, 26.404], [-1.578, 4.557, 28.306], [-0.0, 3.645, 28.863], [-0.0, 3.645, 25.847], [3.157, 1.823, 16.568], [3.157, 1.823, 18.47], [4.736, 0.911, 19.027], [4.736, 0.911, 16.011], [3.157, 1.823, 21.486], [3.157, 1.823, 23.388], [4.736, 0.911, 23.945], [4.736, 0.911, 20.929], [3.157, 1.823, 26.404], [3.157, 1.823, 28.306], [4.736, 0.911, 28.863], [4.736, 0.911, 25.847], [1.578, 4.557, 16.568], [1.578, 4.557, 18.47], [3.157, 3.645, 19.027], [3.157, 3.645, 16.011], [1.578, 4.557, 21.486], [1.578, 4.557, 23.388], [3.157, 3.645, 23.945], [3.157, 3.645, 20.929], [1.578, 4.557, 26.404], [1.578, 4.557, 28.306], [3.157, 3.645, 28.863], [3.157, 3.645, 25.847]]}, "superlattice_after_relaxing": {"cell_A": [[6.314, 0.0, 0.0], [-3.157, 5.468, 0.0], [0.0, 0.0, 30.122]], "symbols": ["Al", "N", "Ga", "N", "Al", "N", "Ga", "N", "Al", "N", "Ga", "N", "Ga", "N", "Ga", "N", "Ga", "N", "Al", "N", "Ga", "N", "Ga", "N", "Al", "N", "Ga", "N", "Ga", "N", "Ga", "N", "Al", "N", "Ga", "N", "Al", "N", "Ga", "N", "Ga", "N", "Al", "N", "Al", "N", "Ga", "N", "Al", "N", "Al", "N", "Al", "N", "Al", "N", "Al", "N", "Al", "N", "Al", "N", "Al", "N", "Al", "N", "Al", "N", "Al", "N", "Al", "N", "Al", "N", "Al", "N", "Al", "N", "Al", "N", "Al", "N", "Al", "N", "Al", "N", "Al", "N", "Al", "N", "Al", "N", "Al", "N", "Al", "N"], "positions_A": [[-0.003, 1.821, 1.256], [-0.036, 1.802, 3.157], [1.568, 0.91, 3.805], [1.544, 0.893, 0.668], [-0.005, 1.821, 6.365], [-0.003, 1.825, 8.272], [1.569, 0.917, 8.957], [1.542, 0.93, 5.771], [-1.577, 4.557, 1.251], [-1.576, 4.558, 3.145], [0.001, 3.641, 3.792], [0.002, 3.644, 0.686], [-1.574, 4.556, 6.379], [-1.576, 4.556, 8.34], [0.002, 3.637, 8.967], [0.001, 3.605, 5.761], [3.16, 1.819, 1.27], [3.191, 1.8, 3.227], [4.745, 0.909, 3.802], [4.77, 0.89, 0.659], [3.164, 1.817, 6.364], [3.159, 1.822, 8.334], [4.744, 0.914, 8.959], [4.775, 0.93, 5.714], [1.577, 4.56, 1.261], [1.576, 4.599, 3.166], [3.156, 3.652, 3.795], [3.155, 3.683, 0.672], [1.576, 4.563, 6.366], [1.575, 4.558, 8.328], [3.154, 3.647, 8.966], [3.158, 3.648, 5.751], [-0.003, 1.823, 11.517], [-0.037, 1.803, 13.419], [1.572, 0.909, 14.057], [1.54, 0.896, 10.928], [-1.578, 4.557, 11.5], [-1.578, 4.558, 13.394], [-0.0, 3.646, 14.048], [0.002, 3.641, 10.949], [3.159, 1.821, 11.515], [3.191, 1.803, 13.476], [4.741, 0.908, 14.055], [4.773, 0.893, 10.922], [1.576, 4.56, 11.511], [1.577, 4.599, 13.416], [3.155, 3.653, 14.054], [3.154, 3.685, 10.934], [-0.006, 1.82, 16.569], [-0.003, 1.822, 18.466], [1.579, 0.912, 19.035], [1.576, 0.909, 16.023], [0.0, 1.822, 21.502], [0.0, 1.822, 23.396], [1.579, 0.911, 23.967], [1.579, 0.912, 20.93], [0.0, 1.824, 26.43], [0.001, 1.825, 28.324], [1.576, 0.911, 28.897], [1.579, 0.911, 25.862], [-1.579, 4.557, 16.58], [-1.578, 4.556, 18.472], [0.0, 3.645, 19.037], [-0.001, 3.646, 16.017], [-1.579, 4.557, 21.499], [-1.579, 4.557, 23.395], [-0.0, 3.645, 23.964], [0.001, 3.645, 20.932], [-1.578, 4.556, 26.433], [-1.577, 4.555, 28.329], [0.002, 3.644, 28.904], [-0.0, 3.645, 25.859], [3.163, 1.82, 16.563], [3.16, 1.821, 18.461], [4.735, 0.912, 19.04], [4.739, 0.91, 15.967], [3.157, 1.823, 21.502], [3.157, 1.823, 23.396], [4.735, 0.911, 23.966], [4.735, 0.911, 20.932], [3.157, 1.823, 26.435], [3.157, 1.823, 28.332], [4.738, 0.909, 28.892], [4.735, 0.911, 25.862], [1.578, 4.563, 16.569], [1.578, 4.56, 18.466], [3.156, 3.645, 19.035], [3.157, 3.649, 16.021], [1.579, 4.557, 21.501], [1.579, 4.557, 23.396], [3.157, 3.645, 23.966], [3.156, 3.645, 20.93], [1.578, 4.555, 26.43], [1.577, 4.554, 28.324], [3.156, 3.647, 28.899], [3.158, 3.645, 25.862]]}, "run_times": ["r²SCAN+rVV10 relaxation of a strained layer in VASP, 2 runs (4 to 32 atoms): 85 to 1,467 s each on 16 vCPUs (AMD EPYC).", "r²SCAN and HSE06 levels of a strained layer in VASP, 2 runs (4 to 32 atoms): 112 to 1,847 s each on 16 vCPUs (AMD EPYC, Intel Xeon).", "r²SCAN levels of a strained layer, without and with spin–orbit coupling, in VASP, 2 runs (4 to 32 atoms): 36 to 726 s each on 16 vCPUs (AMD EPYC, Intel Xeon).", "r²SCAN relaxation of the superlattice in VASP, 2 runs (96 atoms): 774 to 834 s each on 60 vCPUs (AMD EPYC, Intel Xeon)."]}